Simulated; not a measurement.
{"formula": "CsNaTiS3", "space_group": "C2/c", "property": "band gap under pressure", "method": {"name": "r²SCAN+rVV10, from cells of slightly less and more volume with the shape and atoms relaxed, at 0 K", "program": "dft", "known_error": "In our tests of r²SCAN on nine mostly stiff crystals without moments, the gap's dE/d ln V was on average 1.0 eV from the measured one and its dE/dP 7 meV per GPa, though a soft crystal's error per GPa can be many times that."}, "notes": ["The remaining notes are on the crystal's structure and ground state.", "The gap in r²SCAN+rVV10 is typically 20 to 30% too narrow, by our tests."], "caution": "Some of these results are doubtful; see the notes after them.", "structure": {"cell": {"a": 7.133, "b": 13.067, "c": 6.745, "beta": 95.74}, "sites": [["Cs", "4e", 0, 0.2389, 0.25], ["Na", "4e", 0, 0.9273, 0.25], ["Ti", "4e", 0, 0.5509, 0.25], ["S", "4e", 0, 0.7187, 0.25], ["S", "8f", 0.2218, 0.479, 0.4977]], "relaxed_in": "r²SCAN+rVV10", "starting_structure": "a calculated one, made by putting other elements into a structure from the Materials Project or the Crystallography Open Database and relaxing it with the learned potential PET-OMat"}, "values": {"gap_slope_with_pressure_meV_per_GPa": -49.4, "gap_slope_with_log_volume_eV": 1.69, "least_direct_gap_slope_with_log_volume_eV": 1.69, "hydrostatic_bulk_modulus_GPa": 34.2}, "ground_state": {"method": "r²SCAN+rVV10", "program": "dft", "energy_above_hull_meV_per_atom": 4, "band_gap_eV": 1.59, "magnetic_order": "none"}, "notes_on_the_results": {"notes": ["With 2% less and more volume (steps of 0.02 in ln V), and the shape and atoms relaxed, the pressure changes by +0.72 and −0.65 GPa, which is a bulk modulus of 34.2 GPa. Each 1% of volume changes a by 0.35%, b by 0.40% and c by 0.22%, and the angles too.", "The r²SCAN+rVV10 gap changes by −33 meV when squeezed and by +34 meV when stretched, so dE/d ln V is 1.69 eV and dE/dP is −49.4 meV per GPa.", "The gap stays direct, so the least direct gap has nearly the same slope.", "Its elastic constants didn't settle whether the structure is mechanically stable, and these results are for it with its symmetry kept."]}, "run_times": {"this_property": ["r²SCAN+rVV10 relaxation in a fixed cell, 9 runs (12 atoms, 128 k-points): from 9 s (4 steps) to 28 s (3 steps) on 16 vCPUs, summing to 2.6 min.", "r²SCAN+rVV10 single point with band energies, 3 runs (12 atoms, 32 k-points, bands at 24 k-points): 19 to 20 s each on 4 vCPUs (Intel Xeon), summing to 58 s.", "Together these used 45 vCPU-minutes."]}}